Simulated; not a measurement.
{"formula": "Rb3BiPa2O9", "space_group": "P-3m1", "property": "Bader charges", "method": {"name": "r²SCAN, with Bader's analysis of the density", "program": "our DFT code", "known_error": "In our tests on over 100 crystals, our DFT code's and VASP's mean charges of an element differed by 0.01 e in the median, and by about 0.3 e at most, in perchlorates, where our DFT code's match a calculation with all the electrons."}, "notes": ["A Bader charge is not an oxidation state: in a salt it's usually smaller, and in an alloy it also counts how the atoms share the space.", "Our own script averages the atoms' charges, and gives any maximum of the density on a bond between two like atoms of a non-metal or metalloid to those atoms.", "The values leave out spin–orbit coupling.", "The remaining notes are on the crystal's structure and ground state.", "Few compounds of Pa have been made, so a missing competing phase is likelier than usual.", "Where empty 5f levels set the gap, that in r²SCAN can be far narrower than a hybrid functional's, and we haven't tested it against measurement.", "With spin–orbit coupling a gap in r²SCAN is usually too narrow, so it needn't be nearer the real one than the gap without."], "structure": {"cell": {"a": 6.114, "c": 7.492}, "sites": [["Rb", "1a", 0, 0, 0], ["Rb", "2d", "1/3", "2/3", 0.3355], ["Bi", "1b", 0, 0, 0.5], ["Pa", "2d", "1/3", "2/3", 0.8283], ["O", "3e", 0.5, 0, 0], ["O", "6i", 0.1643, 0.8357, 0.6641]], "relaxed_in": "r²SCAN", "starting_structure": "a calculated one from the Alexandria database"}, "values": {"mean_charges_e": {"Rb": 0.84, "Bi": 2.58, "Pa": 2.96, "O": -1.23}, "mean_basin_volumes_Å3": {"Rb": 22.0, "Bi": 12.9, "Pa": 15.5, "O": 14.7}}, "ground_state": {"method": "r²SCAN", "program": "our DFT code", "energy_above_hull_meV_per_atom": 0, "magnetic_order": "none"}, "run_times": {"this_property": ["Our DFT code, r²SCAN single point with Bader charges (15 atoms, 144 k-points): 40 s on 4 vCPUs (Intel Xeon)."]}}